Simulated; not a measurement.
{"formula": "Pb3Cu3(PO4)4", "space_group": "C2/c", "property": "relaxed structure and formation energy", "method": {"name": "r²SCAN", "program": "dft", "known_error": "On oxides and halides in our tests, it missed measured formation enthalpies by 0.07 eV per atom and volumes by 1% on average. Its competing phases and elements may have used any of our builds. Put on one zero, their energies agreed within 0.13 meV per atom in nine of ten, but about one magnetic run in fifty ended in another state."}, "notes": ["A learned potential took the relaxation's first steps, and DFT finished it. No distortion of lower symmetry was looked for, except any that an order of spins or orbitals brings, so the crystal may be unstable against one.", "The values with spin–orbit coupling rest on a further run, with no atom moved and the spins started along c. All the others leave it out. In our tests on four compounds of Pb, formation energies lay 0.12 eV per atom below measured enthalpies on average without the coupling, and 0.03 below with it.", "The hull is built from a list of measured and predicted phases of these elements, in the same method. Most of those were relaxed by a learned potential and then loosely by DFT, which in a few left the potential's cell as it was.", "In our tests the cohesive energies of 22 transition metals missed by 0.4 eV per atom on average, and a compound carries its elements' errors in proportion.", "Without spin–orbit coupling, which lowers free atoms of Tl, Pb, Bi and Po, the cohesive energy is too high.", "A label such as Pb1 counts that element's sites, in the structure's order.", "The formation energy is relative to fcc Pb, fcc Cu, black P (measured enthalpies usually start from red P or else from white P, which lies higher) and O₂ molecules.", "Our list of phases has no other structure of this formula, so none was compared.", "r²SCAN binds monovalent Cu in oxides too weakly against divalent Cu and the metal, by about 0.1 eV for each Cu atom in our test against measurement. So it makes Cu₂O unstable against CuO and Cu, though the real one is stable.", "r²SCAN can choose the wrong magnetic order, or give one to a crystal that really has none."], "caution": "Some of these results are doubtful; see the notes after them.", "values": {"formation_energy_eV_per_atom": -1.876, "energy_above_hull_meV_per_atom": 0, "cohesive_energy_eV_per_atom": 4.92, "band_gap_eV": 1.27, "gap_is_direct": false, "least_direct_gap_eV": 1.33, "density_g_per_cm3": 5.62, "volume_Å3_per_atom": 13.54, "magnetic_order": "ferrimagnetic", "kind_of_order_is_decided_in_this_method": false, "net_moment_μB_per_formula_unit": 1.0, "formation_energy_with_spin_orbit_eV_per_atom": -1.834, "band_gap_with_spin_orbit_eV": 1.26, "dimensions_of_bonding": 3, "is_polar": false, "nearest_neighbours_Å": {"P–O": 1.52, "Cu–O": 1.91, "Pb–O": 2.35}, "neighbours": {"Pb1": "6 O (2 at 2.35, 2 at 2.54 and 2 at 2.76 Å)", "Pb2": "8 O at 2.43 to 2.94 Å [1 more O at 3.19 Å]", "Cu1": "4 O (2 at 1.91 and 2 at 1.97 Å) [CuO₄ square]", "Cu2": "5 O at 1.93 to 2.12 Å [distorted CuO₅ trigonal bipyramid]", "P1 and P2": "4 O at 1.52 to 1.58 Å", "O1": "1 P at 1.52 Å and 2 Pb at 2.58 and 2.65 Å", "O2": "1 P at 1.53 Å and 2 Pb at 2.35 and 2.94 Å", "O3, O5 and O6": "1 P at 1.54 to 1.58 Å, 1 Cu at 1.91 to 1.95 Å (P–O–Cu 127 to 136°) and 1 Pb at 2.43 to 2.65 Å", "O4": "1 P at 1.54 Å, 1 Cu at 2.12 Å (P–O–Cu 117°) and 2 Pb at 2.67 and 2.76 Å", "O7": "1 P at 1.58 Å, 2 Cu at 1.97 and 2.09 Å and 1 Pb at 2.75 Å", "O8": "1 P at 1.54 Å, 1 Cu at 2.01 Å (P–O–Cu 121°) and 1 Pb at 2.85 Å"}, "shortest_distances_of_other_pairs_Å": {"Pb–P": 3.29, "Cu–Cu": 3.39, "Pb–Cu": 3.57}, "lowest_mixture_of_other_formulas": [{"formula": "PbCuP2O7", "space_group": "P2_1/c", "share_of_atoms": 0.635, "formation_energy_eV_per_atom": -1.995, "structure_is_from": "the Materials Project"}, {"formula": "Pb3(PO4)2", "space_group": "C2/c", "share_of_atoms": 0.25, "formation_energy_eV_per_atom": -2.068, "structure_is_from": "the Materials Project"}, {"formula": "CuO", "space_group": "C2/c", "share_of_atoms": 0.115, "formation_energy_eV_per_atom": -0.771, "structure_is_from": "the Materials Project"}], "energy_above_that_mixture_meV_per_atom": -4}, "structure": {"cell": {"a": 17.726, "b": 4.924, "c": 17.95, "beta": 115.99}, "sites": [["Pb", "4e", 0, 0.2113, 0.25], ["Pb", "8f", 0.1075, 0.196, 0.0949], ["Cu", "4c", 0.25, 0.25, 0], ["Cu", "8f", 0.225, 0.2198, 0.3532], ["P", "8f", 0.1354, 0.2432, 0.4698], ["P", "8f", 0.1512, 0.2752, 0.7378], ["O", "8f", 0.054, 0.1659, 0.473], ["O", "8f", 0.0665, 0.1313, 0.709], ["O", "8f", 0.1333, 0.1785, 0.385], ["O", "8f", 0.1413, 0.4152, 0.242], ["O", "8f", 0.1555, 0.4547, 0.9935], ["O", "8f", 0.1777, 0.2156, 0.6662], ["O", "8f", 0.2079, 0.067, 0.5371], ["O", "8f", 0.2185, 0.1736, 0.8215]], "relaxed_in": "r²SCAN", "before_relaxation": {"source": "a calculated one from the Materials Project", "space_group": "C2/c", "cell": {"a": 17.903, "b": 4.992, "c": 18.129, "beta": 116.01}, "sites": [["Pb", "4e", 0, 0.2116, 0.25], ["Pb", "8f", 0.1072, 0.1959, 0.0948], ["Cu", "4c", 0.25, 0.25, 0], ["Cu", "8f", 0.2249, 0.221, 0.3528], ["P", "8f", 0.1352, 0.2437, 0.4699], ["P", "8f", 0.1506, 0.2737, 0.7381], ["O", "8f", 0.0535, 0.1683, 0.4729], ["O", "8f", 0.0657, 0.1316, 0.7081], ["O", "8f", 0.1324, 0.1817, 0.3849], ["O", "8f", 0.1402, 0.4183, 0.2415], ["O", "8f", 0.1556, 0.4566, 0.9945], ["O", "8f", 0.1773, 0.2136, 0.6668], ["O", "8f", 0.2069, 0.0649, 0.5369], ["O", "8f", 0.2172, 0.1735, 0.8221]]}}, "notes_on_the_results": {"notes": ["Through its 6 O, Pb1 shares edges with 2 Pb and 2 Cu, and corners with 6 P. Through its 8 O, Pb2 shares edges with 2 Pb, 2 Cu and 2 P, and corners with 2 Cu and 4 P. Through its 4 O, Cu1 shares edges with 2 Pb, and corners with 2 Cu (Cu–O–Cu 125°) and 4 P. Through its 5 O, Cu2 shares edges with 2 Pb, and corners with 2 Pb, 1 Cu (Cu–O–Cu 125°) and 5 P. Through its 4 O, P1 shares an edge with 1 Pb, and corners with 3 Pb and 4 Cu. Through its 4 O, P2 shares an edge with 1 Pb, and corners with 4 Pb and 3 Cu.", "The relaxed crystal is itself among the listed phases, one from the Materials Project, and the Materials Project or the COD lists a sample in its space group.", "The magnetic order is undecided, since the lowest states are too close to rank with confidence.", "The band gap is indirect, from the zone-boundary point k = (0.5, 0.5, −0.5) to a point near k = (0.36, 0, −0.21). Both edges of the gap belong to the minority spin. The least direct gap within one spin lies at a point near k = (0.24, 0.53, −0.14). Here k is in the reciprocal axes of the conventional cell.", "Without a U, the gap in r²SCAN of a compound with moments on an open d shell can be several times too narrow."]}, "run_times": {"relaxation_and_ground_state": ["The learned potential PET-MAD, first guess at the structure, which DFT may not use (52 atoms): 15 s on 4 vCPUs (AMD EPYC).", "r²SCAN single point, 27 runs: from 10 s (52 atoms, 24 k-points, light settings) to 1.8 min (104 atoms, 32 k-points, spin-polarised) on 16 vCPUs, summing to 16 min.", "r²SCAN relaxation, 3 runs (spin-polarised): from 42 s (52 atoms, 24 k-points, 6 steps) to 2.0 min (104 atoms, 15 k-points, 7 steps) on 16 vCPUs (AMD EPYC), summing to 3.6 min.", "r²SCAN single point with band energies, 4 runs (52 atoms, spin-polarised): from 30 s (15 k-points, bands at 18 k-points) to 79 s (64 k-points, bands at 52 k-points) on 16 vCPUs (AMD EPYC), summing to 4.0 min.", "r²SCAN+SOC single point with band energies (52 atoms, 15 k-points, bands at 18 k-points): 1.7 min on 16 vCPUs (AMD EPYC).", "Together these used 6.7 vCPU-hours."]}}